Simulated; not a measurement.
{"formula": "La3Ni2Ge7", "space_group": "Cmmm", "property": "electric field gradients and quadrupole couplings", "method": {"name": "r²SCAN", "program": "our DFT code", "known_error": "In our tests on 74 crystals, 83 quadrupole couplings of various elements lay typically 10% from the measured ones, and within 25% four times in five, though small ones can be far off."}, "notes": ["The gradients are for atoms at rest. Vzz is the tensor's principal value of largest size. A coupling is the size of eQVzz/h, for the isotope's tabulated quadrupole moment Q (Stone, IAEA, INDC(NDS)-0833, 2021). A site's number counts its element's sites in the structure's order.", "The gradient at Ni is less sure than the known error says. In our repeats of gradients over 0.3 × 10²¹ V/m² that passed our other checks, our DFT code's and VASP's sizes differed by over a quarter at 17 of 48 sites of Ni and 12 of 44 of Ir, against 4% of all others."], "caution": "Some of these results are doubtful; see the notes after them.", "values": {"sites": {"La1": {"Vzz_1e21_V_per_m2": 0.97, "asymmetry": 0.92, "Vzz_axis": "along c", "isotope": "139La", "quadrupole_coupling_size_MHz": 4.81, "highest_NQR_line_MHz": 0.936}, "La2": {"Vzz_1e21_V_per_m2": -1.84, "asymmetry": 0.27, "Vzz_axis": "along a", "isotope": "139La", "quadrupole_coupling_size_MHz": 9.16, "highest_NQR_line_MHz": 1.95}, "Ni": {"Vzz_1e21_V_per_m2": -1.59, "asymmetry": 0.64, "isotope": "61Ni", "quadrupole_coupling_size_MHz": 6.23, "highest_NQR_line_MHz": 3.32}, "Ge1": {"Vzz_1e21_V_per_m2": 14.1, "asymmetry": 0.13, "isotope": "73Ge", "quadrupole_coupling_size_MHz": 66.9, "highest_NQR_line_MHz": 11.1}, "Ge2": {"Vzz_1e21_V_per_m2": 9.66, "asymmetry": 0.71, "isotope": "73Ge", "quadrupole_coupling_size_MHz": 45.8, "highest_NQR_line_MHz": 7.31}, "Ge3": {"Vzz_1e21_V_per_m2": 15.9, "asymmetry": 0.12, "isotope": "73Ge", "quadrupole_coupling_size_MHz": 75.2, "highest_NQR_line_MHz": 12.5}, "Ge4": {"Vzz_1e21_V_per_m2": 12.9, "asymmetry": 0.35, "isotope": "73Ge", "quadrupole_coupling_size_MHz": 61.0, "highest_NQR_line_MHz": 10.1}}}, "structure": {"cell": {"a": 4.282, "b": 25.874, "c": 4.357}, "sites": [["La", "2a", 0, 0, 0], ["La", "4j", 0, 0.3164, 0.5], ["Ni", "4i", 0, 0.1284, 0], ["Ge", "2c", 0.5, 0, 0.5], ["Ge", "4i", 0, 0.221, 0], ["Ge", "4i", 0, 0.4109, 0], ["Ge", "4j", 0, 0.0889, 0.5]], "relaxed_in": "r²SCAN", "starting_structure": "a calculated one from the Alexandria database"}, "ground_state": {"method": "r²SCAN", "program": "our DFT code", "energy_above_hull_meV_per_atom": 49, "magnetic_order": "none"}, "notes_on_the_results": {"notes": ["At La1, a coarser mesh of k-points changes the gradient by 13%.", "At Ni, Ge1, Ge2, Ge3 and Ge4, a coarser mesh of k-points may change the gradient by up to a quarter, or by 0.04 × 10²¹ V/m² where it is small.", "Where the asymmetry is near 1, Vzz's sign and axis say little."]}, "run_times": {"this_property": ["Our DFT code, r²SCAN single point with electric field gradients, 2 runs (12 atoms): 16 s (480 k-points) and 28 s (810 k-points) on 16 vCPUs (AMD EPYC)."]}}